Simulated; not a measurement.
{"formula": "Ba3SnS4", "space_group": "Pmm2", "property": "effective masses", "method": {"name": "r²SCAN+rVV10 without spin–orbit coupling or phonons, as the bare bands' conductivity masses, averaged over each edge's carriers at 300 K", "program": "The DFT code and BoltzTraP2 26.3.1", "known_error": "In our tests against HSE06 with spin–orbit coupling, r²SCAN's mean masses were 8% off for the electrons of 12 semiconductors and 13% off for the holes of nine, which were mostly too light."}, "notes": ["A carrier's mass is the harmonic mean over directions.", "The distance to the next band is the least at one k-point, among the states within 0.1 eV of the edge.", "Spin–orbit coupling on its heavy atoms can change the masses markedly.", "Values are capped at 50 mₑ. A heavier mass is only rough, and the interpolation's noise can make it far too light.", "Coordinates of k are in the reciprocal axes of the conventional cell."], "caution": "The crystal's structure or ground state is in some doubt; see the notes after the results.", "values": {"electron_mass_mₑ": 0.58, "electron_masses_by_direction_mₑ": {"along c": 0.29, "along a": 0.6, "along b": "over 50"}, "electron_density_of_states_mass_mₑ": 1.4, "effective_density_of_conduction_states_at_300_K_per_cm3": 3.9e+19, "conduction_bottom_at": "zone-boundary point k = (0, 0.5, 0.5)", "distance_to_the_next_conduction_band_eV": 1.8, "hole_mass_mₑ": 0.61, "hole_masses_by_direction_mₑ": {"along c": 0.43, "along b": 0.71, "along a": 0.82}, "hole_density_of_states_mass_mₑ": 0.74, "effective_density_of_valence_states_at_300_K_per_cm3": 1.6e+19, "valence_top_at": "zone-boundary point k = (0, 0.5, 0.5)", "distance_to_the_next_valence_band_eV": 1.17}, "structure": {"cell": {"a": 4.433, "b": 12.254, "c": 4.528}, "sites": [["Ba", "1a", 0, 0, 0], ["Ba", "2h", 0.5, 0.2626, 0.5027], ["Sn", "1b", 0, 0.5, 0.9447], ["S", "1c", 0.5, 0, 0.4981], ["S", "1d", 0.5, 0.5, 0.2713], ["S", "2g", 0, 0.2591, 1.0041]], "relaxed_in": "r²SCAN+rVV10", "starting_structure": "a calculated one from the Open Quantum Materials Database"}, "ground_state": {"method": "r²SCAN+rVV10", "program": "dft", "energy_above_hull_meV_per_atom": 53, "magnetic_order": "none"}, "notes_on_the_results": {"notes": ["Electrons, whose edge lies at the zone-boundary point k = (0, 0.5, 0.5): 0.29 mₑ along c, 0.60 along a and 140 along b, with a harmonic mean of 0.58. Their density-of-states mass, with all bands and valleys, is 1.35 mₑ. At the edge's own wavevector, the next band lies 1.89 eV higher. Among the states within 0.1 eV of the edge, that vertical distance falls to about 1.80 eV.", "The remaining notes are on the crystal's structure and ground state.", "Learned potentials relaxed some other structures of this formula and put them higher, and DFT didn't calculate them, so one may still be lower.", "At its size, the gap in r²SCAN+rVV10 is typically 20 to 40% too narrow, by our tests, and can be under half the real one."]}, "run_times": {"this_property": ["r²SCAN+rVV10 single point with band energies, 2 runs (8 atoms, 100 k-points): 9 s (bands at 1 k-point) and 22 s (bands at 54 k-points) on 4 vCPUs (AMD EPYC).", "r²SCAN+rVV10 single point with band energies, 5 runs (8 atoms, 100 k-points): from 10 s (bands at 258 k-points) to 15 s (bands at 320 k-points) on 16 vCPUs (AMD EPYC), summing to 65 s.", "BoltzTraP2, band interpolation and Boltzmann transport (8 atoms, 2 bands, 665 irreducible k-points): 25 s on 4 vCPUs (AMD EPYC).", "Together these used 21 vCPU-minutes."]}}